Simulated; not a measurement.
{"formula": "Zn2SnSiAs4", "space_group": "I-4", "property": "point defect", "of": {"defect": "Si on Sn's site"}, "method": {"name": "r²SCAN supercell at one k-point, searched from several starting structures in PBEsol, corrected for its size, and set against HSE06's band edges", "program": "VASP 6.6.1, with our DFT code for the band edges and the permittivity, and pydefect 0.10.1 for the correction", "known_error": "This sort of defect wasn't checked systematically, but donors' levels deeper than 0.1 eV were 0.4 eV from measured ones on average, and anion vacancies' 0.6 eV; formation energies were 0.5 eV off for Schottky and Frenkel pairs, nearly all in halides, and a like calculation of neutral oxygen vacancies was 0.8 eV off."}, "notes": ["Charges from +2 to −2 were calculated, in a supercell of 48 atoms whose images lie 10.7 Å apart. There, at one mean-value k-point, away from Γ, VASP relaxed 17 defect structures with PBEsol, and then, with r²SCAN, the best at each charge that the defect held. A relaxation stops, often at its first step in the second functional, once it is predicted to gain under 4 meV more in the first or 8 meV in the second, and that gain is counted. One that runs out of steps may have up to 50 meV left. The size correction (after Kumagai and Oba) uses a static permittivity of 14.0 to 14.2 by axis.", "An electron that might trap itself beside it wasn't sought. Only the nearest neighbours are listed, so longer bonds may be left out."], "caution": "Some of these results are doubtful; see the notes after them.", "values": {"host_band_gap_eV": 1.36, "stable_charges": [0], "transition_levels": [], "formation_energy_with_fermi_level_at_valence_band_top_eV": {"0": 0.11}, "formation_energy_with_fermi_level_in_mid_gap_eV": 0.11, "growth_for_these_energies": {"favours_the_defect": "most", "chemical_potentials_from_elements_at_0_K_eV": {"Si": -0.07, "Sn": 0.0}, "in_equilibrium_with": ["the phases into which the crystal would decompose, in its place", "solid ZnSiAs₂ from the Materials Project", "solid ZnSnAs₂ from the Materials Project"]}}, "structure": {"cell": {"a": 5.733, "c": 11.356}, "sites": [["Zn", "2a", 0, 0, 0], ["Zn", "2c", 0, 0.5, 0.25], ["Sn", "2b", 0, 0, 0.5], ["Si", "2d", 0, 0.5, 0.75], ["As", "8g", 0.2297, 0.2454, 0.8672]], "relaxed_in": "r²SCAN", "starting_structure": "a calculated one from the Open Quantum Materials Database"}, "ground_state": {"method": "r²SCAN", "program": "our DFT code", "energy_above_hull_meV_per_atom": 7, "magnetic_order": "none"}, "notes_on_the_results": {"notes": ["Aligned by the mean electrostatic potential, HSE06's valence-band top lies 0.20 eV below r²SCAN's, and its conduction-band bottom 0.19 eV above r²SCAN's, whose gap is 0.97 eV with the supercell's settings. These values leave out spin–orbit coupling, which narrows the ground state's gap by 0.10 eV. Unless it is said below, a deep level stays put while those edges move, so its depth changes by that edge's shift.", "The defect is neutral at every Fermi level, with no level in the gap.", "At a charge of 0, it has 4 As at 2.40 Å, where Sn had 4 As at 2.61 Å.", "These energies put the crystal 7 meV per atom above its competing phases of other formulas, which is within the functional's error, so it is taken as level with them, which narrows the chemical potentials' range or fixes them.", "With the Fermi level at the valence-band top, the formation energy is 1.52 eV at a charge of +2 and 4.28 eV at −2. By these runs those charges are never stable, and in a larger cell the defect may not keep them.", "The remaining notes are on the crystal's structure and ground state.", "At its size, the gap in r²SCAN is typically 20 to 40% too narrow, by our tests, and can be under half the real one."]}, "run_times": {"this_property": ["Our DFT code, r²SCAN single point (8 atoms, 4×4×4 k-mesh): 9 s on 4 vCPUs (AMD EPYC).", "Our DFT code, HSE06 single point with band energies (8 atoms, 75 k-points, bands at 3 k-points): 60 s on 16 vCPUs (AMD EPYC).", "Our DFT code, r²SCAN single point with band energies (8 atoms, 5×5×5 k-mesh, bands at 4 k-points): 12 s on 4 vCPUs (AMD EPYC).", "Our DFT code, r²SCAN DFPT Γ-point phonons, permittivity and Born charges with their ground state (8 atoms, 128 k-points, further k-points of its own for the field's response): 63 s on 16 vCPUs (AMD EPYC).", "pydefect, finite-size charge corrections, 16 runs: 2 to 3 s each on 4 vCPUs (AMD EPYC), summing to 33 s.", "Its runs, timed or not, include those on the perfect crystal, and any on an element, but not those behind its hull of competing phases."]}}